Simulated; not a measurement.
{"formula": "Pd5ZnAs", "space_group": "P4/mmm", "property": "Bader charges", "method": {"name": "r²SCAN, with Bader's analysis of the density", "program": "our DFT code", "known_error": "In our tests on over 100 crystals, our DFT code's and VASP's mean charges of an element differed by 0.01 e in the median, and by about 0.3 e at most, in perchlorates, where our DFT code's match a calculation with all the electrons."}, "notes": ["Sites are numbered by element in the order of the structure's list, and are given only where an element's atoms differ by 0.05 e or more.", "A Bader charge is not an oxidation state: in a salt it's usually smaller, and in an alloy it also counts how the atoms share the space.", "Our own script averages the atoms' charges, and gives any maximum of the density on a bond between two like atoms of a non-metal or metalloid to those atoms.", "Electrons between the atoms, as in an electride, count as an atom's unless the density has a maximum there."], "values": {"mean_charges_e": {"Pd": -0.16, "Zn": 0.58, "As": 0.21}, "charges_of_unlike_sites_e": {"Pd1": -0.23, "Pd2": -0.14}, "mean_basin_volumes_Å3": {"Pd": 16.4, "Zn": 11.6, "As": 14.0}}, "structure": {"cell": {"a": 3.96, "c": 6.862}, "sites": [["Pd", "1a", 0, 0, 0], ["Pd", "4i", 0, 0.5, 0.2798], ["Zn", "1c", 0.5, 0.5, 0], ["As", "1b", 0, 0, 0.5]], "relaxed_in": "r²SCAN", "starting_structure": "a calculated one, made by putting other elements into a structure from the Materials Project or the Crystallography Open Database and relaxing it with the learned potential PET-OMat"}, "ground_state": {"method": "r²SCAN", "program": "our DFT code", "energy_above_hull_meV_per_atom": 0, "magnetic_order": "none"}, "run_times": {"this_property": ["Our DFT code, r²SCAN single point with Bader charges (7 atoms, 810 k-points): 18 s on 4 vCPUs (AMD EPYC)."]}}